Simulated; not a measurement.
{"material": "amorphous Sn₅₂In₄₈ oxide", "family": "amorphous oxide semiconductors", "design": {"base": "In", "second": "Sn", "second_percent": 52, "third": null, "third_percent": 0, "fourth": null, "fourth_percent": 0}, "nominal_atomic_percent": {"In": 17.39, "O": 63.77, "Sn": 18.84}, "method": "One cell of this glass, which learned potentials quenched from the melt and DFT then relaxed. One cell's values scatter about the glass's. Springs kept the hot anions from pairing. So fast a quench leaves more disorder than a real glass has, and the composition may really crystallise or unmix. VASP then calculated the cells in r²SCAN+rVV10 at one k-point, without spin. A cell counts as relaxed if no force is over 0.15 eV/Å. A learned potential proposes how the ions follow a strain or a field, and directions in which it slides are pinned. That can leave one cell's modulus a fifth too high. The moduli are Voigt's averages, an upper bound. Neighbours are counted within 1.32 times the cation's usual distance to its three nearest anions, and their means are over the cations. The mean bond length averages each kind of bond's median. The formation energy is from the elements' crystals and molecules, whose runs had their own cutoff and k-meshes, with no correction. The electrons' responses are plain r²SCAN's. ε∞ is from our DFT code, by perturbation theory on a 3×3×3 mesh, with the cells as VASP had relaxed them. The ions' part of κ is VASP's, with Born charges from a finite field at one k-point. The spectrum is VASP's, of independent electrons on a 3×3×3 mesh, with the empty bands raised by HSE06's shift. Tauc's line is fitted where α is 30,000 to 200,000 per cm, and no gap is given where it ends well below the cells' lowest transitions. The index is at 633 nm, from our DFT code's ε∞, with that spectrum's dispersion.", "check_against_measurements": {"summary": "Against measurements on dense films and bulk glasses of oxides and oxynitrides, this method's mean error, and its root-mean-square error in a change, were: density 1% low and 5% (45 cases); Young's modulus 18% low and 21% (29 cases); index 1% high and 3% (34 cases); dielectric constant κ 3% low and 37% (76 cases); Tauc gap 13% low and 23% (31 cases, and 1 with no value). Over amorphous materials of all sorts, they were 1% high and 2% for 50 bond lengths, and 1% high and 13% for 53 coordination numbers. No formation energy or thermal conductivity was compared. Those cases had ε∞ from VASP's finite field at one k-point, so the index and κ with our DFT code's ε∞ haven't been compared with measurements.", "properties": {"density": {"bar": "met", "least_change_taken_as_resolved": "12%"}, "Young's modulus": {"bar": "missed, with an error in a change of 21% (23% among films), against a bar of 11% and 64% for predicting no change", "least_change_taken_as_resolved": "26%"}, "refractive index": {"bar": "missed, with an error in a change of 4.1% among films, against a bar of 3.5% and 19% for predicting no change", "least_change_taken_as_resolved": "7%"}, "dielectric constant κ": {"bar": "missed, with an error in a change of 37% (45% among films), against a bar of 15% and 90% for predicting no change", "least_change_taken_as_resolved": "57%"}, "mean bond length": {"bar": "missed, with an error in a change of 2.7% among films, against a bar of 2% and 22% for predicting no change", "least_change_taken_as_resolved": "4%"}, "mean coordination number": {"bar": "missed, with an error in a change of 13% (15% among films), against a bar of 10% and 69% for predicting no change", "least_change_taken_as_resolved": "17%"}}}, "atoms_in_the_cell": {"In": 18, "O": 65, "Sn": 19}, "density_g_per_cm3": 6.632, "youngs_modulus_gpa": 107.332, "mean_coordination": 5.703, "mean_bond_length_angstrom": 2.102, "formation_energy_ev_per_atom": -1.772, "static_dielectric_constant": 14.476, "refractive_index": 2.14, "bulk_modulus_gpa": 101.867, "shear_modulus_gpa": 40.521, "electronic_dielectric_constant": 4.328, "hse06_gap_between_levels_at_gamma_ev": 2.23, "failures": [], "structure_from_the_learned_potential": {"cubic_cell_side_angstrom": 11.066, "positions_angstrom": {"In": [[6.583, 0.145, 6.322], [7.351, 4.381, 6.159], [3.151, 9.72, 7.216], [7.176, 4.713, 0.821], [7.186, 2.042, 9.125], [6.173, 9.205, 8.855], [0.569, 9.776, 9.991], [9.243, 10.041, 8.089], [0.964, 7.161, 7.34], [2.744, 8.008, 4.315], [6.074, 8.159, 1.594], [3.137, 0.642, 4.149], [0.057, 10.035, 5.746], [8.825, 7.454, 5.63], [10.838, 8.24, 2.589], [2.115, 4.183, 8.581], [1.272, 1.359, 7.497], [5.652, 0.553, 1.172]], "O": [[2.841, 2.424, 10.67], [6.497, 3.25, 4.421], [7.441, 6.857, 0.594], [6.483, 4.087, 10.041], [2.366, 5.91, 0.431], [3.186, 2.365, 7.93], [0.468, 2.874, 8.792], [1.936, 5.289, 6.719], [0.526, 3.968, 0.549], [3.03, 9.865, 3.256], [4.283, 1.481, 2.599], [10.471, 6.335, 1.692], [9.91, 1.987, 3.93], [8.638, 3.022, 7.208], [4.073, 8.541, 5.748], [10.386, 10.143, 3.71], [4.543, 10.53, 8.495], [9.156, 9.423, 6.101], [6.432, 9.129, 6.661], [9.7, 4.907, 10.162], [8.604, 2.181, 10.542], [3.59, 3.158, 4.802], [4.134, 7.705, 0.85], [1.864, 7.675, 2.418], [1.505, 1.417, 2.894], [7.589, 0.608, 4.526], [4.608, 0.754, 5.668], [7.455, 11.033, 8.296], [0.939, 2.86, 5.946], [5.397, 5.079, 2.039], [6.288, 10.128, 2.425], [10.413, 0.759, 6.808], [7.03, 6.372, 5.484], [6.691, 9.454, 10.928], [3.755, 10.713, 0.435], [1.165, 5.993, 9.235], [4.928, 7.541, 3.311], [0.651, 9.96, 1.339], [8.636, 4.076, 2.24], [10.021, 6.547, 7.17], [9.643, 10.23, 10.188], [10.213, 7.489, 10.314], [5.213, 7.302, 9.251], [8.991, 8.951, 1.809], [10.127, 6.945, 4.131], [3.767, 5.167, 9.342], [8.76, 0.678, 2.064], [0.231, 1.513, 0.591], [0.173, 9.258, 7.954], [6.551, 2.509, 1.818], [1.947, 0.048, 9.015], [3.133, 3.942, 2.252], [9.208, 4.342, 4.995], [7.541, 8.476, 4.094], [1.981, 8.494, 10.702], [7.505, 5.605, 8.007], [5.28, 4.498, 6.936], [2.724, 7.938, 8.159], [1.991, 11.019, 5.966], [3.047, 5.892, 4.094], [5.561, 1.32, 10.313], [6.251, 2.039, 7.28], [8.149, 8.189, 8.939], [0.697, 4.294, 3.448], [1.119, 8.249, 5.538]], "Sn": [[3.681, 0.824, 9.798], [4.572, 2.628, 6.494], [10.006, 5.136, 3.286], [10.017, 2.6, 5.863], [1.907, 2.665, 1.317], [8.147, 10.167, 3.267], [10.364, 2.891, 10.397], [5.855, 7.945, 5.087], [8.015, 2.301, 3.236], [8.561, 8.642, 10.96], [1.952, 4.398, 4.946], [0.333, 5.922, 0.01], [4.973, 3.308, 3.006], [3.516, 6.039, 2.102], [2.668, 9.3, 1.37], [5.663, 5.372, 8.754], [3.219, 7.067, 9.924], [10.807, 0.549, 2.31], [9.097, 6.353, 8.895]]}}, "structure_relaxed_by_dft": {"cubic_cell_side_angstrom": 11.032, "positions_angstrom": {"In": [[6.567, 0.141, 6.299], [7.318, 4.345, 6.157], [3.147, 9.685, 7.196], [7.197, 4.684, 0.779], [7.167, 2.047, 9.085], [6.157, 9.186, 8.825], [0.561, 9.744, 9.968], [9.217, 10.041, 8.056], [0.963, 7.121, 7.335], [2.728, 7.969, 4.307], [6.075, 8.126, 1.584], [3.133, 0.655, 4.137], [0.06, 9.99, 5.729], [8.78, 7.423, 5.641], [10.803, 8.212, 2.593], [2.112, 4.144, 8.615], [1.262, 1.345, 7.477], [5.66, 0.537, 1.146]], "O": [[2.82, 2.461, 10.606], [6.482, 3.242, 4.387], [7.436, 6.837, 0.563], [6.446, 4.067, 9.989], [2.367, 5.887, 0.426], [3.195, 2.332, 7.922], [0.437, 2.862, 8.756], [1.934, 5.242, 6.727], [0.513, 3.966, 0.546], [3.011, 9.832, 3.261], [4.294, 1.46, 2.585], [10.423, 6.32, 1.691], [9.896, 1.975, 3.913], [8.655, 3.043, 7.246], [4.051, 8.462, 5.758], [10.348, 10.112, 3.704], [4.535, 10.512, 8.461], [9.116, 9.4, 6.074], [6.405, 9.093, 6.635], [9.622, 4.901, 10.164], [8.541, 2.205, 10.551], [3.58, 3.124, 4.773], [4.136, 7.693, 0.832], [1.859, 7.634, 2.405], [1.506, 1.411, 2.879], [7.571, 0.618, 4.513], [4.587, 0.728, 5.672], [7.42, 11.015, 8.275], [0.939, 2.826, 5.913], [5.406, 5.076, 2.012], [6.264, 10.093, 2.432], [10.36, 0.745, 6.801], [6.987, 6.328, 5.466], [6.667, 9.455, 10.899], [3.729, 10.705, 0.429], [1.128, 5.953, 9.207], [4.908, 7.513, 3.288], [0.647, 9.932, 1.341], [8.639, 4.051, 2.212], [9.989, 6.501, 7.153], [9.606, 10.235, 10.16], [10.198, 7.493, 10.287], [5.218, 7.29, 9.232], [8.961, 8.92, 1.807], [10.074, 6.921, 4.131], [3.756, 5.163, 9.32], [8.728, 0.67, 2.048], [0.217, 1.504, 0.575], [0.173, 9.218, 7.93], [6.543, 2.504, 1.785], [1.933, 0.05, 8.999], [3.139, 3.927, 2.221], [9.164, 4.31, 4.978], [7.506, 8.429, 4.071], [1.971, 8.465, 10.676], [7.474, 5.606, 7.977], [5.231, 4.5, 6.906], [2.719, 7.91, 8.152], [1.981, 10.978, 5.945], [3.058, 5.856, 4.089], [5.543, 1.336, 10.267], [6.285, 2.085, 7.2], [8.133, 8.185, 8.898], [0.71, 4.296, 3.429], [1.099, 8.194, 5.519]], "Sn": [[3.668, 0.844, 9.756], [4.558, 2.616, 6.471], [9.975, 5.118, 3.281], [9.98, 2.582, 5.858], [1.894, 2.666, 1.301], [8.125, 10.131, 3.271], [10.307, 2.892, 10.365], [5.825, 7.9, 5.07], [7.995, 2.295, 3.214], [8.542, 8.639, 10.92], [1.956, 4.375, 4.944], [0.333, 5.919, 0.023], [4.973, 3.296, 2.964], [3.519, 6.022, 2.094], [2.664, 9.281, 1.369], [5.636, 5.364, 8.716], [3.232, 7.061, 9.911], [10.774, 0.553, 2.304], [9.064, 6.342, 8.879]]}}, "run_times": ["melt and quench on the learned potential PET-MAD-S 1.6 (97 atoms): 3,631 s on 16 vCPUs (Intel Xeon).", "r²SCAN response to a field in our DFT code, 4 runs (97 to 102 atoms): 27 to 31 s each on one H100."]}